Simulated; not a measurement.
{"formula": "Ni6RhPt", "space_group": "P4/mmm", "property": "optical response and colour of a metal", "method": {"name": "r²SCAN", "program": "dft", "known_error": "In our tests on 21 metals, its reflectance near 633 nm missed the measured one by 4 percentage points in the median, but by 19 to 28 in copper, TiN and AuAl₂, and in an earlier test by 38 in VN."}, "notes": ["The spectrum is that of independent particles, without local fields or spin–orbit coupling. The free electrons' damping isn't calculated, but taken as 0.1 eV. The transitions between bands are smeared by 0.1 eV, and their lifetimes, which would smooth peaks and dips, are left out.", "A reflectance is a flat surface's at normal incidence, and the colour is that of its mirror reflection in daylight. They and ε are means over polarisations. The film is free-standing and has that mean ε, and the sunlight is AM1.5G. The sphere is far smaller than the wavelength, and a value for a range is a mean over photon energy.", "These are the figures of the magnetic order that is given, and can change much with that order. The plasma energy and colour can be far off if the moments are false.", "The lowest plasmon is taken as the first energy at which ε₁ rises through zero with an ε₂ under 2, or under 5 if that zero is sharp.", "The remaining notes are on the crystal's structure and ground state.", "The magnetic orders were compared without spin–orbit coupling, which is strong on Rh, and can change which is lowest.", "r²SCAN can give a metal moments that are too large, or that the real one lacks, and can choose the wrong order."], "values": {"unscreened_plasma_energy_of_free_electrons_eV": 6.34, "least_unscreened_plasma_energy_over_polarisations_eV": 6.25, "polarisation_of_plasmon_and_onset": "none, as they are those of the mean ε", "lowest_plasmon_eV": null, "interband_onset_eV": null, "reflectance_percent": {"450 nm": 70, "550 nm": 70, "633 nm": 70, "650 nm": 70}, "permittivity_at_633_nm": {"ε1": -14, "ε2": 26}, "interband_ε2": {"0.5 eV": 55, "0.75 eV": 34, "1 eV": 36, "1.25 eV": 37, "1.5 eV": 32, "2 eV": 25, "3 eV": 11, "5 eV": 4.9}, "plasmonic_quality_−ε1/ε2_at_633_nm": 0.55, "colour_CIELAB": {"L*": 87, "a*": -1, "b*": 0, "C*": 1}, "sunlight_absorbed_by_an_opaque_piece_percent": 27, "daylight_through_a_10_nm_film_percent": 16, "width_of_hyperbolic_range_eV": 0.0, "absorption_of_a_small_sphere_in_water_um2_per_um3": {"400 to 700 nm": 12, "700 to 1350 nm": 3.3}, "mean_interband_ε2_from_800_to_2500_nm": 37}, "structure": {"cell": {"a": 3.608, "c": 7.204}, "sites": [["Ni", "1a", 0, 0, 0], ["Ni", "1b", 0, 0, 0.5], ["Ni", "4i", 0, 0.5, 0.2466], ["Rh", "1c", 0.5, 0.5, 0], ["Pt", "1d", 0.5, 0.5, 0.5]], "relaxed_in": "r²SCAN", "starting_structure": "a calculated one from the Alexandria database"}, "ground_state": {"method": "r²SCAN", "program": "dft", "energy_above_hull_meV_per_atom": 7, "magnetic_order": "ferromagnetic"}, "notes_on_the_results": {"notes": ["The free electrons' plasma energy is 6.34 eV (6.4 across c and 6.3 along c). The mean ε₁ first rises through zero at 8.14 eV, but with an ε₂ of 2.7 that is too damped to count as a plasmon. With such a loss a zero counts only if its width is under a fifth of its energy, and this one's width is 4.22 eV. The mean ε has no plasmon up to 24 eV.", "The mean ε₂ of the transitions between bands is already over 1 at 0.3 eV, the lowest energy that is looked at, so no onset is given.", "The absorption of a small sphere of it in water has no strong, clear peak between 0.5 and 5 eV, but rises to 104 μm² per μm³ by 5 eV. The sphere's plasmon needs ε₁ near −3.5 and a small ε₂."]}, "run_times": {"this_property": ["r²SCAN single point with independent-particle optics (8 atoms, 968 k-points, 484-point k-mesh for the optics, 147 bands, k·p interpolation between the k-points, spin-polarised): 3.4 min on 4 vCPUs (AMD EPYC)."]}}